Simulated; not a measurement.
{"formula": "AsO2", "space_group": "Pnma", "property": "a calculation that gave no result", "of": {"calculation": "a search for hops corrected by DFT", "settings": {"ion": "O", "by": "vacancy", "directions": 1}}, "method": {"name": "a search for hops corrected by DFT, for the crystal as relaxed in r²SCAN+rVV10", "program": "UPET 0.3.1, and our DFT code"}, "notes": ["The remaining notes are on the crystal's structure and ground state.", "The gap in r²SCAN+rVV10 is typically 20 to 30% too narrow, by our tests."], "caution": "The crystal's structure or ground state is in some doubt; see the notes after the results.", "structure": {"cell": {"a": 8.458, "b": 5.242, "c": 7.251}, "sites": [["As", "4c", 0.0722, 0.25, 0.1731], ["As", "4c", 0.2665, 0.25, 0.8044], ["O", "4c", 0.2495, 0.25, 0.0555], ["O", "4c", 0.4069, 0.25, 0.4434], ["O", "8d", 0.0846, 0.5045, 0.321]], "relaxed_in": "r²SCAN+rVV10", "starting_structure": "a measured one from the Crystallography Open Database"}, "ground_state": {"method": "r²SCAN+rVV10", "program": "our DFT code", "energy_above_hull_meV_per_atom": 0, "magnetic_order": "none"}, "notes_on_the_results": {"notes": ["No barrier is given for O by vacancies, since DFT didn't settle the vacancy in 10 steps from the learned potential's structure. The search ran in the learned potential PET-MAD, in a supercell of 48 atoms that repeats every 8.9 Å, with the crystal's lattice held. The vacancy is made by removing O²⁻, against a uniform background charge. O has covalent bonds here, so a real vacancy may take a lower charge. As the potential relaxes it in this supercell, without DFT, the vacancy is lowest at O2. It is 0.99 eV higher at O3 and 1.23 eV higher at O1. Energies are counted from the vacancy's lowest form, and the potential's values, in the same supercell, are in brackets. Those values and all of the potential's other figures below come from structures that the potential relaxed and DFT didn't. The vacancy's hop calculated in r²SCAN+rVV10 is one from O2 to O2, of 3.17 Å, with its saddle at −0.64 eV (2.13). DFT's steps broke off before they had settled the lowest vacancy, so that energy is only the last step's, and is no result. The potential's own energies, on structures that it relaxed and DFT didn't, give 2.13 eV in this supercell. Taken as they stand, DFT's give a path along b at 0.64 eV above the saddle that has sunk lowest. That figure comes from a run that broke down, so it is no result. In the supercell the potential has 2.13 eV for the saddle that limits its own easiest path, and on the same structures, with no atom moved, a second potential, PET-OMat, has 1.61 eV.", "The remaining notes are on the crystal's structure and ground state.", "Only estimates put some other structures of this formula higher, so one may still be lower. They rest partly on a stored DFT result in ABINIT's r²SCAN, shifted by a fit to the scale of our DFT code's r²SCAN+rVV10, and partly on structures that a learned potential relaxed, and DFT didn't."]}, "run_times": {"this_calculation": ["The learned potential PET-MAD, relaxations and nudged elastic bands for a vacancy's hops, then single points of the smaller cell in PET-OMat (47 atoms, at least 10 paths, minima and saddles relaxed again with 287 atoms): 1.9 h on 16 vCPUs (AMD EPYC).", "The learned potential PET-MAD, finite-difference Hessian to precondition DFT's steps, 2 runs (47 atoms): 53 to 56 s each on 4 vCPUs (AMD EPYC).", "Our DFT code, r²SCAN+rVV10 single point, 22 runs (47 atoms, 1 k-point, charged cell): 8 to 13 s each on 4 vCPUs (AMD EPYC), summing to 4.0 min.", "Together these used 30 vCPU-hours."]}}